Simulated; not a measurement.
{"reaction": "Cu(nacnac)(py) → Cu(nacnac) + pyridine", "what": "Loss of py from (N,N'-dimethyl-2,4-pentanediiminato)(pyridine)copper as a neutral molecule, in the gas", "ligands": {"nacnac": "N,N'-dimethyl-2,4-pentanediiminato", "py": "pyridine"}, "about": "Each species is calculated as one uncharged molecule in vacuum, in its lowest form found, whatever its form in a real solid, liquid or vapour. Molecules are chosen to fill series, and some have never been made.", "series": ["Loss of L from Cu(nacnac)L as a neutral molecule, in the gas", "Loss of py from Cu(py)Z as a neutral molecule, in the gas"], "method": {"program": "The DFT code, in Gaussian basis sets, with all electrons and scalar relativity (X2C).", "structures": "Shapes, conformers and spins were searched with the learned potential OrbMol-v2. The lowest few of each spin were then relaxed in PBE0-D3(BJ), which also gave the harmonic vibrations. That used x2c-TZVPPall on C and H, and the energies' basis on other atoms.", "energies": "Single points on those structures, each with a search for lower electronic states, in x2c-TZVPPall (quadruple zeta from K on) with added diffuse functions, and with no counterpoise correction. Open shells are unrestricted, and so is a singlet where that lowers it. Each species has the spin that is lowest in ωB97M-V, which is the main method. ωB97M(2) is a double hybrid. Its second-order term can fail badly for a partly filled d shell, above all in the first row.", "CCSD(T)": "On restricted Hartree–Fock orbitals, in x2c-TZVPPall, plus MP2's change on going to x2c-QZVPPall with added diffuse functions. Hf to Hg instead have cc-pwCVTZ-PP and cc-pwCVQZ-PP, with core potentials. The valence is correlated, with any shells just under it, and the rest is frozen. It isn't extrapolated to a complete basis.", "thermal_terms": "An ideal gas at 1 bar, of rigid rotors with PBE0-D3(BJ)'s unscaled harmonic vibrations. The entropy of modes under about 100 cm⁻¹ is damped by Grimme's formula. Only one conformer counts, so entropies and free energies of floppy molecules are rough. All the methods share these terms, and the spin–orbit shift.", "charges_and_bond_orders": "Intrinsic charges and spin populations come from the DFT code's own form of intrinsic atomic orbitals, and bond orders are Wiberg–Mayer indices in similar orbitals.", "spin_orbit_coupling": "Only degenerate radicals' first-order lowering is counted, from their PBE0 orbitals, or for a free atom from the DFT code's built-in PBE atom."}, "check_against_measurements": "On 25 measured binding enthalpies of neutral ligands (mostly CO on transition metals, and amines and ethers on group 13), ωB97M-V is off by a mean of 13 kJ/mol (12%), and misses the marks that were set beforehand. Its changes between like molecules are 52% off, and 23 of the 27 clear ones have the right sign. The other methods' mean errors are PBE0-D3(BJ) 14% (a miss), r²SCAN-D4 17% (a miss), ωB97M(2) 27% (a miss), CCSD(T) 9.9% on 18. CCSD(T)'s leaves out 2 cases with a free Cu atom or opposed spins, withheld by a rule made after this check showed that such values can be far off.", "check_of_the_search": "Of 139 random reactions that were searched again, with 2.5 times the effort and other random starts, 0 of 263 species and 2 of 32 saddles came out over 4 kJ/mol lower. The largest fall in a barrier was 41 kJ/mol (13%). The reaction enthalpies moved by a mean of 0.1 kJ/mol (0.04%). That leaves out 1 whose repeat hadn't ended.", "products_less_reactants": {"enthalpy_at_298_K_kJ_per_mol": {"ωB97M-V": 83.2, "PBE0-D3(BJ)": 93.6, "r²SCAN-D4": 116.9, "ωB97M(2)": 100.7, "CCSD(T)": 91.2}, "agreement": "The 5 values agree on its sign. They span 34 kJ/mol, or 41% of ωB97M-V's.", "its_parts_kJ_per_mol": {"ωB97M-V electronic energy": 88.1, "spin–orbit shift": 0.0, "PBE0-D3(BJ) zero-point energy": -2.9, "heating to 298 K": -2.1}, "PBE0-D3(BJ)_entropy_at_298_K_J_per_mol_K": 159, "ωB97M-V_Gibbs_energy_at_1_bar_kJ_per_mol": {"298 K": 36, "500 K": 1, "700 K": -34}, "D3(BJ)_dispersion's_part_of_PBE0's_value_kJ_per_mol": 14.6}, "the_broken_bond_in_PBE0-D3(BJ)": {"ligand": "py", "distances_Å": {"Cu–N": 1.91}, "bond_order": 0.34, "relaxed_force_constant_N_per_m": 142, "ligand's_intrinsic_charge_e": -0.01, "ligand's_Bader_charge_e": -0.02, "electronic_energy_to_part_the_unrelaxed_fragments_kJ_per_mol": 128, "their_relaxation_afterwards_kJ_per_mol": {"the rest": -29, "the ligand": -1}}, "ceilings_on_the_rate": {"method": "A rough ceiling, as no path was searched: the equilibrium constant, times the rate at which the two products would rejoin if every collision of hard spheres 5 Å across did so, and at most kT/h. A barrier to rejoining, a change of spin or the need to line up makes the real rate lower, perhaps by powers of ten. It's the forward rate alone, in the high-pressure limit, so a small molecule at a reactor's pressure can be far slower, and a surface far faster. The rates aren't checked against measurements, and an error of 10 kJ/mol changes one 8-fold at 300 °C. The methods share their entropies, whose error can be tenfold too, and isn't in the spread.", "200 °C": {"log10_of_the_rate_per_s": {"ωB97M-V": 9.1, "PBE0-D3(BJ)": 8.0, "r²SCAN-D4": 5.4, "ωB97M(2)": 7.2, "CCSD(T)": 8.2}, "spread_across_methods_in_powers_of_ten": 3.7, "in_ωB97M-V": {"set_by": "the products' parting", "ΔH_kJ_per_mol": 80, "log10_of_the_prefactor_of_exp(−ΔH/RT)_per_s": 18.0}}, "300 °C": {"log10_of_the_rate_per_s": {"ωB97M-V": 10.7, "PBE0-D3(BJ)": 9.8, "r²SCAN-D4": 7.7, "ωB97M(2)": 9.2, "CCSD(T)": 10.0}, "spread_across_methods_in_powers_of_ten": 3.1, "in_ωB97M-V": {"set_by": "the products' parting", "ΔH_kJ_per_mol": 79, "log10_of_the_prefactor_of_exp(−ΔH/RT)_per_s": 17.9}}, "400 °C": {"log10_of_the_rate_per_s": {"ωB97M-V": 11.9, "PBE0-D3(BJ)": 11.1, "r²SCAN-D4": 9.3, "ωB97M(2)": 10.5, "CCSD(T)": 11.3}, "spread_across_methods_in_powers_of_ten": 2.6, "in_ωB97M-V": {"set_by": "the products' parting", "ΔH_kJ_per_mol": 77, "log10_of_the_prefactor_of_exp(−ΔH/RT)_per_s": 17.9}}}, "species": [{"species": "Cu(nacnac)(py)", "name": "(N,N'-dimethyl-2,4-pentanediiminato)(pyridine)copper", "formula": "C12H18CuN3", "spin": "singlet", "starts_relaxed": {"by the learned potential": 48, "by DFT, until clearly higher": 2}, "in_PBE0-D3(BJ)": {"bonds_to_the_centre": [{"ligand": "nacnac", "count": 1, "binds": "by 2 of its 2 possible donor atoms", "distances_Å": {"Cu–N": [1.919, 1.93]}, "sum_of_those_bonds'_orders": 0.59, "ligand's_intrinsic_charge_e": -0.71}, {"ligand": "py", "count": 1, "distances_Å": {"Cu–N": 1.91}, "bond_order": 0.34, "relaxed_force_constant_N_per_m": 142, "ligand's_intrinsic_charge_e": -0.01}], "angles_degrees": {"N–Cu–N": [102, 126, 132]}, "centre's_charge_e": {"intrinsic": 0.72, "Bader": 0.65}, "dipole_moment_D": 4.4, "highest_filled_level_eV": -4.64, "orbital_gap_eV": 3.23, "zero_point_energy_kJ_per_mol": 745.8, "entropy_at_298_K_J_per_mol_K": 561, "strongest_harmonic_infrared_bands_[cm⁻¹,km/mol]": [[1423, 207], [1543, 445], [1578, 244], [1615, 261], [2987, 235]], "atoms_Å": "Cu 0.000 0.000 0.000; C 3.707 1.479 -1.440; C 2.591 0.594 -0.951; N 1.431 1.133 -0.627; C 1.276 2.564 -0.755; C 2.879 -0.779 -0.876; C 2.069 -1.851 -0.467; C 2.707 -3.214 -0.511; N 0.819 -1.734 -0.059; C 0.109 -2.932 0.332; H 3.968 2.232 -0.692; H 3.412 2.020 -2.343; H 4.598 0.897 -1.665; H 0.267 2.843 -0.453; H 1.975 3.125 -0.121; H 1.419 2.917 -1.784; H 3.880 -1.052 -1.178; H 2.154 -3.886 -1.172; H 2.711 -3.679 0.479; H 3.734 -3.154 -0.865; H -0.901 -2.664 0.640; H 0.584 -3.450 1.176; H 0.022 -3.659 -0.485; C -2.747 0.663 -0.376; C -4.011 1.112 -0.051; C -4.281 1.488 1.255; C -3.257 1.395 2.185; C -2.019 0.936 1.781; N -1.748 0.570 0.517; H -2.505 0.362 -1.388; H -4.771 1.163 -0.820; H -5.263 1.843 1.541; H -3.409 1.673 3.219; H -1.200 0.852 2.483"}}, {"species": "Cu(nacnac)", "name": "(N,N'-dimethyl-2,4-pentanediiminato)copper", "formula": "C7H13CuN2", "spin": "singlet", "spins_tried": ["singlet", "triplet"], "starts_relaxed": {"by the learned potential": 30, "by DFT, until clearly higher": 2}, "in_PBE0-D3(BJ)": {"bonds_to_the_centre": [{"ligand": "nacnac", "count": 1, "binds": "by 2 of its 2 possible donor atoms", "distances_Å": {"Cu–N": [1.844, 1.844]}, "sum_of_those_bonds'_orders": 0.78, "ligand's_intrinsic_charge_e": -0.63}], "angles_degrees": {"N–Cu–N": [121]}, "centre's_charge_e": {"intrinsic": 0.63, "Bader": 0.57}, "dipole_moment_D": 0.06, "highest_filled_level_eV": -5.25, "orbital_gap_eV": 4.65, "zero_point_energy_kJ_per_mol": 508.7, "entropy_at_298_K_J_per_mol_K": 439, "strongest_harmonic_infrared_bands_[cm⁻¹,km/mol]": [[1423, 343], [1466, 114], [1525, 462], [1578, 174], [3004, 186]], "atoms_Å": "Cu 0.000 0.000 0.000; C 2.322 -3.266 -0.296; C 1.649 -1.921 -0.370; N 0.532 -1.735 0.327; C 0.001 -2.812 1.128; C 2.284 -0.961 -1.193; C 2.008 0.382 -1.539; C 2.992 1.030 -2.477; N 0.975 1.101 -1.113; C 0.823 2.468 -1.553; H 3.222 -3.290 -0.906; H 2.598 -3.509 0.734; H 1.652 -4.058 -0.639; H -0.253 -3.693 0.528; H -0.909 -2.476 1.620; H 0.700 -3.136 1.908; H 3.182 -1.339 -1.662; H 3.786 0.341 -2.751; H 2.496 1.366 -3.391; H 3.444 1.914 -2.019; H 0.716 2.547 -2.641; H -0.072 2.892 -1.103; H 1.672 3.097 -1.261"}}, {"species": "pyridine", "name": "pyridine", "formula": "C5H5N", "smiles": "c1ccncc1", "spin": "singlet"}], "run_times": ["search over shapes, conformers and spins, with the learned potential OrbMol-v2, 3 runs (11 to 34 atoms): 12 to 294 s each on 4 vCPUs (AMD EPYC, Intel Xeon).", "PBE0-D3(BJ) relaxations and vibrations, in the DFT code (34 atoms): 751 s on 16 vCPUs (AMD EPYC).", "single points in four functionals, with PBE0's charges and bond orders, in the DFT code (34 atoms): 220 s on 16 vCPUs (AMD EPYC).", "PBE0-D3(BJ) relaxations and vibrations, in the DFT code (23 atoms): 264 s on 8 vCPUs (AMD EPYC).", "single points in four functionals, with PBE0's charges and bond orders, in the DFT code (23 atoms): 168 s on 8 vCPUs (AMD EPYC).", "PBE0-D3(BJ) relaxations and vibrations, in the DFT code (11 atoms): 23 s on 4 vCPUs (AMD EPYC).", "single points in four functionals, with PBE0's charges and bond orders, in the DFT code (11 atoms): 44 s on 4 vCPUs (AMD EPYC).", "CCSD(T) in a triple-zeta basis, and MP2 in a quadruple-zeta one, in the DFT code, 2 runs (23 to 34 atoms): 33 to 93 s each on one H200.", "CCSD(T) in a triple-zeta basis, and MP2 in a quadruple-zeta one, in the DFT code (11 atoms): 17 s on 16 vCPUs (AMD EPYC).", "PBE0-D3(BJ) single points of the two unrelaxed fragments, in the DFT code (23 atoms): 54 s on 8 vCPUs (AMD EPYC)."]}